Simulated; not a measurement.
{"formula": "Fr3Pu2Cl8", "space_group": "P-1", "property": "magnetic ground state among collinear orders", "method": {"name": "r²SCAN+U (U = 1 eV on Pu)", "program": "dft", "known_error": "Our tests don't give its error for the magnetic order of a compound of Np or Pu, and it can choose the wrong order, or give one to a crystal that really has none."}, "notes": ["The moments are spins alone, and a site's is that within a sphere whose radius is about 0.4 of its atom's shortest bond.", "The values with spin–orbit coupling rest on a further run, with no atom moved and the spins started along c. All the others leave it out. A small change in an actinide's spin doesn't show that the coupling matters little.", "Nearly all the compounds of Fr from which the hull is built are copies of like elements' compounds, so a missing competing phase is likelier than usual.", "The moments on plutonium are the spins alone, without the orbital moment, which opposes the spin and is usually as large or larger. The real moments on plutonium, and their order, may be quite different, or they may vanish. With five 5f electrons plutonium's real moment is about 1 μB at most, and with six it is zero, so a larger spin here doesn't mean a larger real moment."], "caution": "Some of these results are doubtful; see the notes after them.", "structure": {"cell": {"a": 7.1, "b": 8.264, "c": 10.395, "alpha": 111.15, "beta": 91.01, "gamma": 110.98}, "sites": [["Fr", "1a", 0, 0, 0], ["Fr", "2i", 0.4669, 0.8588, 0.2248], ["Pu", "2i", 0.2362, 0.4764, 0.6148], ["Cl", "2i", 0.0217, 0.714, 0.6514], ["Cl", "2i", 0.0648, 0.2499, 0.7562], ["Cl", "2i", 0.4938, 0.2841, 0.5039], ["Cl", "2i", 0.477, 0.7469, 0.8668]], "relaxed_in": "r²SCAN+U (U = 1 eV on Pu)", "starting_structure": "a guess, made by putting other elements into another crystal's structure, with its cell estimated from like compounds, by learned potentials and a fit to DFT's volumes"}, "values": {"magnetic_order": "ferromagnetic", "kind_of_order_is_decided_in_this_method": false, "net_moment_μB_per_formula_unit": 11.0, "magnetisation_T": 0.24, "site_moments_μB": {"Pu": 5.09}, "with_spin_orbit": {"sizes_of_spin_moments_μB": {"Pu": 4.94}, "net_spin_moment_μB_per_formula_unit": 10.73}, "without_it_on_the_same_k_points": {"sizes_of_spin_moments_μB": {"Pu": 5.09}, "net_spin_moment_μB_per_formula_unit": 11.0}}, "ground_state": {"method": "r²SCAN+U", "program": "dft", "energy_above_hull_meV_per_atom": 15}, "notes_on_the_results": {"notes": ["By their coarse meshes of k-points, the list's energies can be several meV off.", "The magnetic order is undecided, since the lowest states are too close to rank with confidence. One of them has opposed spins and no net moment, and the values are for another.", "This is the lowest state found from 17 collinear starts. The list's distances and energies, per Pu, are from rougher runs with fewer k-points, on the structure relaxed from parallel spins. With the full k-points, and relaxed only where that promised a gain, the best other state lies within 0.1 meV per Pu of it. The list leaves out further states, from +0.4 up.", "The electrons with a U may settle in several states, and this is the lowest that a search found in this cell."]}}